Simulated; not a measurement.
{"formula": "Cu2AuSiS4", "space_group": "I-42m", "property": "relaxed structure and formation energy", "method": {"name": "r²SCAN", "program": "dft", "known_error": "On compounds other than oxides and halides in our tests, it missed measured formation enthalpies by 0.06 eV per atom and volumes by 1.6% on average. Its competing phases and elements may have used any of our builds. Put on one zero, their energies agreed within 0.13 meV per atom in nine of ten, but about one magnetic run in fifty ended in another state."}, "notes": ["A learned potential took the relaxation's first steps, and DFT finished it. No distortion of lower symmetry was looked for, except any that an order of spins or orbitals brings, so the crystal may be unstable against one.", "The values with spin–orbit coupling rest on a further run, with no atom moved. All the others leave it out.", "The hull is built from a list of measured and predicted phases of these elements, in the same method. Most of those were relaxed by a learned potential and then loosely by DFT, which in a few left the potential's cell as it was.", "In our tests the cohesive energies of 22 transition metals missed by 0.4 eV per atom on average, and a compound carries its elements' errors in proportion.", "The states at the Fermi level are averaged over about 0.1 eV.", "The formation energy is relative to fcc Cu, fcc Au, diamond Si and orthorhombic S₈.", "Our list of phases has no other structure of this formula, so none was compared."], "structure": {"cell": {"a": 5.423, "c": 10.081}, "sites": [["Cu", "4d", 0, 0.5, 0.25], ["Au", "2a", 0, 0, 0], ["Si", "2b", 0, 0, 0.5], ["S", "8i", 0.2235, 0.2235, 0.3726]], "relaxed_in": "r²SCAN", "before_relaxation": {"source": "a calculated one from the Alexandria database", "space_group": "I-42m", "cell": {"a": 5.459, "c": 10.211}, "sites": [["Cu", "4d", 0, 0.5, 0.25], ["Au", "2a", 0, 0, 0], ["Si", "2b", 0, 0, 0.5], ["S", "8i", 0.2233, 0.2233, 0.3726]]}}, "values": {"formation_energy_eV_per_atom": -0.41, "energy_above_hull_meV_per_atom": 67, "cohesive_energy_eV_per_atom": 3.87, "band_gap_eV": 0.0, "states_at_fermi_level_per_eV_per_atom": 0.77, "unenhanced_sommerfeld_coefficient_mJ_per_K2_per_mol_of_atoms": 1.82, "density_g_per_cm3": 5.38, "volume_Å3_per_atom": 18.53, "magnetic_order": "none", "formation_energy_with_spin_orbit_eV_per_atom": -0.41, "band_gap_with_spin_orbit_eV": 0.0, "states_at_fermi_level_with_spin_orbit_per_eV_per_atom": 0.78, "dimensions_of_bonding": 3, "is_polar": false, "nearest_neighbours_Å": {"Si–S": 2.14, "Cu–S": 2.29, "Au–S": 2.48}, "neighbours": {"Cu": "4 S at 2.29 Å [CuS₄ tetrahedron, angles 107 to 115°]", "Au": "4 S at 2.48 Å [AuS₄ tetrahedron, angles 106 to 118°]", "Si": "4 S at 2.14 Å [SiS₄ tetrahedron]", "S": "1 Si at 2.14 Å, 2 Cu at 2.29 Å and 1 Au at 2.48 Å"}, "shortest_distances_of_other_pairs_Å": {"Cu–Au": 3.7, "Cu–Si": 3.7, "Cu–Cu": 3.83, "Au–Si": 3.83}, "lowest_mixture_of_other_formulas": [{"formula": "Cu3SiS4", "space_group": "I-42m", "share_of_atoms": 0.667, "formation_energy_eV_per_atom": -0.536, "structure_is_from": "Alexandria"}, {"formula": "Au2S", "space_group": "Pn-3m", "share_of_atoms": 0.125, "formation_energy_eV_per_atom": -0.112, "structure_is_from": "the Materials Project"}, {"formula": "SiS2", "space_group": "Ibam", "share_of_atoms": 0.125, "formation_energy_eV_per_atom": -0.759, "structure_is_from": "the Materials Project"}, {"formula": "AuS", "space_group": "C2/m", "share_of_atoms": 0.083, "formation_energy_eV_per_atom": -0.126, "structure_is_from": "our own calculations"}], "energy_above_that_mixture_meV_per_atom": 67}, "notes_on_the_results": {"notes": ["Through its 4 S, Cu shares corners with 4 Cu (Cu–S–Cu 114°), 4 Au and 4 Si. Through its 4 S, Au shares corners with 8 Cu and 4 Si. Through its 4 S, Si shares corners with 8 Cu and 4 Au.", "No lower state came from starting with parallel or opposed spins."]}, "run_times": {"relaxation_and_ground_state": ["The learned potential PET-MAD, first guess at the structure, which DFT may not use (8 atoms): 9 s on 4 vCPUs (Intel Xeon).", "r²SCAN single point, 10 runs: from 10 s (8 atoms, 245 k-points, light settings) to 43 s (16 atoms, 128 k-points, spin-polarised, light settings) on 4 vCPUs (Intel Xeon), summing to 3.8 min.", "r²SCAN single point, 2 runs (16 atoms, 128 k-points, spin-polarised, light settings): 19 to 46 s each on 16 vCPUs (Intel Xeon).", "r²SCAN relaxation (8 atoms, 245 k-points, 5 steps): 23 s on 4 vCPUs (Intel Xeon).", "r²SCAN single point with band energies (8 atoms, 288 k-points, bands at 153 k-points): 40 s on 4 vCPUs (Intel Xeon).", "r²SCAN single point with density of states (8 atoms, 147 k-points, 1,176-point k-mesh for the density of states): 26 s on 4 vCPUs (Intel Xeon).", "r²SCAN+SOC single point with density of states (8 atoms, 147 k-points, 1,176-point k-mesh for the density of states): 22 s on 16 vCPUs (Intel Xeon).", "Together these used 45 vCPU-minutes."]}}